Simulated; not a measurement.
{"material": "Fd-3m ZrW₂(111) on Fd-3m LaRu₂(111)", "family": "joints between two conductors", "design": {"substrate": "LaRu2", "film": "ZrW2", "fit": 1}, "method": "One abrupt interface between two stoichiometric slabs in vacuum, at 0 K, with the film strained to the substrate. Indices are on the axes of each space group's standard setting. Each crystal was relaxed beforehand in r²SCAN+rVV10 in VASP. The learned potential PET-MAD ranked its faces and endings, and with D3 chose the arrangement, and but for magnetic metals and some other magnets set the film's thinning and inner displacements and each slab's far face, which DFT holds as they are. r²SCAN+rVV10 in our DFT code (PAW, 480 eV, dipole correction) relaxed up to 6 Å on each side of the interface, and the same atoms of each slab alone, for up to three pairs of endings. The values are those of the pair with the highest work of separation less the cost of its two cuts, which is the potential's less what the bare slabs gain in DFT.", "check_against_measurements": {"summary": "The works were compared with published values for 30 pairs. The 6 pairs of solid elements, whose values rest on estimated surface energies, were 0.27 J/m² off (root mean square), but the 24 of a metal on a carbide, nitride or boride, mostly measured as liquid drops and then raised by 28% (the median by which the solid metals' calculated surface energies exceed their liquids' measured surface tensions), were 1.3 J/m² too high on average, and their differences hardly beat predicting none (1.15 against 1.26 J/m²). The work functions of 41 faces, nearly all of elements, were 0.31 eV off, and 0.11 eV too low on average. Works between other compounds, and the distance, are unchecked. About a fifth of the library was added after this comparison: most of its magnets, ordered alloys and semimetals, every crystal of over 24 atoms, and those with Pr, Nd or a noble gas.", "properties": {"work of separation": {"bar": "missed, with an error in a change of 1.18 J/m², against a bar of 0.45 and 1.44 for predicting no change", "least_change_taken_as_resolved": "1.45 J/m²"}, "contact potential": {"bar": "missed, with an error in a change of 0.41 eV, against a bar of 0.30 and 0.82 for predicting no change", "least_change_taken_as_resolved": "0.45 eV"}}}, "warnings": ["Nothing tests how far the two crystals would react in time, or whether this interface could be grown. Other faces, endings or oxygen contents can give very different values."], "substrate": {"formula": "LaRu2", "space_group": "Fd-3m", "lattice_lengths_A": [7.657, 7.657, 7.657], "face": "(111)", "cells_in_the_ending": 1, "outer_planes_before_relaxing": "Ru, La at 0.6 Å, Ru₃ at 2.2 Å", "on_the_relaxed_bare_face": "each element's outermost atom lies at a depth of 0.0 Å for La and 0.0 Å for Ru", "bare_work_function_eV": 2.82}, "film": {"formula": "ZrW2", "space_group": "Fd-3m", "lattice_lengths_A": [7.607, 7.607, 7.607], "face": "(111)", "cells_in_the_ending": 1, "outer_planes_before_relaxing": "Zr, W₃ at 1.6 Å", "on_the_relaxed_bare_face": "each element's outermost atom lies at a depth of 0.0 Å for Zr and 1.4 Å for W", "note": "The lattice lengths are the unstrained crystal's, and the bare levels the strained film's.", "bare_work_function_eV": 2.91}, "fit": "1 cell of ZrW₂(111) on 1 of LaRu₂(111), with [01-1] along [10-1], in 25.4 Å² and 36 atoms; the film is strained by +0.7% and +0.7% in the plane and −0.4% along its normal", "values": {"work_of_separation_J_per_m2": 4.95, "shortest_distance_across_A": 2.63, "contact_potential_eV": 0.09}, "standard_errors": {}, "definitions": {"work_of_separation_J_per_m2": "The energy to part the interface into two relaxed slabs, with the film still strained.", "shortest_distance_across_A": "The shortest distance between an atom of the substrate and one of the film.", "contact_potential_eV": "The film's work function less the substrate's, on the bare faces that join."}, "search": ["the learned potential PET-MAD, with D3's dispersion, relaxed 96 placings of 6 pairs of endings, and has a work of separation of 5.42 J/m² for this one", "LaRu₂ ends, before relaxing and in one cell of its face, in Ru, La at 0.6 Å, Ru₃ at 2.2 Å", "ZrW₂ ends, before relaxing and in one cell of its face, in Zr, W₃ at 1.6 Å"], "other_endings": ["in the same DFT with ZrW₂ ending in W₃, Zr at 1.6 Å, W at 2.2 Å, Zr at 2.7 Å, which ranks 0.61 J/m² behind: contact potential +2.21 eV and work of separation 4.09 J/m², with a bare work function of 5.03 eV for ZrW₂ and W–Ru nearest across (its joined cell's furthest atom, of Ru, moved 0.32 Å)", "in the same DFT with LaRu₂ ending in La, Ru₃ at 1.7 Å and ZrW₂ ending in W₃, Zr at 1.6 Å, W at 2.2 Å, Zr at 2.7 Å, which ranks 0.88 J/m² behind: contact potential +2.95 eV and work of separation 3.79 J/m², with a bare work function of 2.09 eV for LaRu₂, a bare work function of 5.03 eV for ZrW₂ and W–Ru nearest across (its joined cell's furthest atom, of La, moved 0.93 Å)"], "bonding": "shortest distance across 2.63 Å (W–Ru, the film's atom first); contacts within 1.17 times their covalent radii and 0.7 Å of both atoms' shortest: W–Ru 11.8 per nm² at 2.63–2.64 Å, Zr–Ru 23.6 per nm² at 2.97–3.16 Å, W–La 7.9 per nm² at 3.33 Å, Zr–La 11.8 per nm² at 3.34–3.35 Å", "structure": {"cell_A": [[5.415, 0.0, 0.0], [-2.707, 4.689, 0.0], [0.0, 0.0, 38.4]], "symbols": "La Ru Ru Ru La Ru La Ru Ru Ru La Ru La Ru Ru Ru La Ru W Zr W W W Zr W Zr W W W Zr W Zr W W W Zr", "substrate_atoms": 18, "positions_from_the_learned_potential_A": [[2.7, 4.69, 6.5], [1.37, 2.32, 8.01], [4.06, 2.33, 8.01], [2.7, 0.0, 8.01], [2.7, 4.68, 9.76], [-0.01, 3.12, 10.2], [2.7, 1.56, 10.83], [-1.35, 3.91, 12.47], [1.35, 3.91, 12.47], [0.0, 1.56, 12.47], [2.69, 1.57, 14.16], [5.4, 0.01, 14.68], [-0.01, 3.14, 15.13], [4.07, 0.84, 16.9], [1.32, 0.83, 16.92], [2.7, 3.2, 16.89], [0.0, 3.23, 18.26], [2.7, 1.66, 19.05], [2.7, 1.67, 31.9], [-0.0, 3.24, 31.42], [2.7, 3.24, 29.94], [4.07, 0.88, 29.93], [1.34, 0.89, 29.94], [-0.01, 3.23, 28.29], [-0.01, 0.11, 27.73], [2.7, 1.67, 27.2], [-0.01, 1.67, 25.55], [-1.36, 4.01, 25.55], [1.34, 4.01, 25.55], [2.7, 1.67, 23.9], [-0.0, 3.23, 23.37], [-0.0, 0.1, 22.79], [2.71, 0.1, 21.18], [1.35, 2.45, 21.18], [-1.35, 2.45, 21.18], [-0.0, 0.1, 19.46]], "relaxed_positions_A": [[2.7, 4.69, 6.5], [1.37, 2.32, 8.01], [4.06, 2.33, 8.01], [2.7, 0.0, 8.01], [2.7, 4.68, 9.76], [-0.01, 3.12, 10.2], [2.7, 1.56, 10.83], [-1.35, 3.91, 12.47], [1.35, 3.91, 12.47], [0.0, 1.56, 12.47], [2.7, 1.58, 14.09], [5.4, 0.03, 14.74], [-0.01, 3.16, 15.14], [4.08, 0.83, 16.89], [1.37, 0.85, 16.9], [2.71, 3.15, 16.89], [-0.01, 3.21, 18.25], [2.71, 1.64, 19.08], [2.71, 1.66, 31.89], [0.0, 3.22, 31.41], [2.71, 3.23, 29.93], [4.08, 0.87, 29.93], [1.35, 0.87, 29.93], [0.0, 3.21, 28.28], [0.0, 0.09, 27.72], [2.71, 1.65, 27.19], [0.0, 1.65, 25.54], [-1.35, 3.99, 25.54], [1.35, 4.0, 25.54], [2.7, 1.65, 23.9], [-0.0, 3.21, 23.36], [0.0, 0.09, 22.79], [2.71, 0.08, 21.19], [1.35, 2.43, 21.19], [-1.35, 2.43, 21.2], [-0.01, 0.08, 19.45]], "largest_force_eV_per_A": 0.049}, "run_times": ["structure search with the learned potential PET-MAD and D3 (36 atoms): 157 s on 16 vCPUs (AMD EPYC).", "r²SCAN+rVV10 relaxation of a slab in our DFT code, 3 runs (18 to 36 atoms): 70 to 181 s each on 16 vCPUs (AMD EPYC).", "r²SCAN+rVV10 single point of a slab in our DFT code, 3 runs (18 to 36 atoms): 44 to 245 s each on 16 vCPUs (AMD EPYC).", "r²SCAN+rVV10 relaxation of a slab in our DFT code, 4 runs (18 to 36 atoms): 45 to 393 s each on 16 vCPUs (AMD EPYC, Intel Xeon).", "r²SCAN+rVV10 single point of a slab in our DFT code, 4 runs (18 to 36 atoms): 33 to 95 s each on 16 vCPUs (AMD EPYC)."]}